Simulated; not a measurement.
{"film": "amorphous Ga–Zn oxide (Ga:Zn = 1:5)", "defect": "an oxygen vacancy", "method": "Plane-wave PAW DFT in VASP 6.6.1, with the potentials In_d, Ga_d_GW, Zn, O and H, at 450 eV, in a periodic amorphous cell of about 72 metal atoms, made self-consistent at the one k-point (¼, ¼, ¼). Each run begins with a rough one in PBEsol, which in a charged cell gives a BRMIX warning, as it starts from neutral atoms. Every run is a single point at a structure that r²SCAN relaxed in our DFT code, in a cell that a learned potential had quenched. A defect's structure is a minimum from a search about one site. It needn't be the lowest there, nor its charge the stable one. The cell has one defect for about 100 O, and a uniform background cancels any charge. Its O are matched to the perfect film's by the least movement, which also names any vacant site, and a distance from the defect is from the nearest of that site and its H. r²SCAN and LAK are meta-GGAs, and HSE06 is a screened hybrid. A quadrupole coupling, as NMR sees it, is C_Q = eQV_zz/h, where V_zz is the largest principal value in size of the electric field gradient at the nucleus, with the atoms at rest and no spin. η is that tensor's asymmetry, from 0 to 1, and near 1 the sign of C_Q means little. Q is 2.85783 for ²H, −25.58 for ¹⁷O, 772 for ¹¹⁵In, 107 for ⁷¹Ga and 122 for ⁶⁷Zn, in mb (Pyykkö, Mol. Phys. 116, 1328, 2018), the last good to 8%. The cores are frozen, so their polarisation is left out. The atoms described are any H, any hydroxyl's O, the nearest metal to any H on metal and, where electrons are trapped, the nearby metal or pair of metals whose spheres gain most s electrons in r²SCAN. Beside an H, those must also match the metals that hold the electrons in our DFT code. If that leaves no O or no metal, the most changed one is added, which is that within 4 Å whose 1s level the defect moves most, up or down. In, Ga and Zn count as bonded to O within 2.65, 2.35 and 2.5 Å, and to H within 2.45, 2.2 and 2.25, and H to O within 1.3.", "film's_making": "The film is modelled by 7 cubic, periodic and stoichiometric cells of 150 atoms, with no surface and no hydrogen of their own. A learned potential cooled each from a melt, at 30 K/ps from 1,900 to 700 K, at no pressure. Most compositions were cooled more slowly, but those like this one then tend to crystallise. 1 more of this film's cells was dropped for beginning to crystallise. r²SCAN relaxed the cells to zero pressure, though a cube keeps a shear stress of about 1 GPa, and aged them: it put a vacancy (neutral, and +2) or a proton at each O, or a hydride beside each metal atom, relaxed, undid that and relaxed again, and kept any form that was over 0.04 eV lower with no O–O or metal–metal bond. A wider search can still find lower ones. A sputtered or ALD film isn't made so, and its structure may differ.", "known_errors": "Against PySCF's r²SCAN with all electrons in 11 small molecules, the gradients at In, Ga and Zn were on average 10 to 12% too small with the usual potentials, and 2 to 4% with semicore ones, which free the next s and p shells. With either they were about 4% too small at O, and 3% too large at H. In four cells of amorphous InGaZnO₄, semicore potentials raised In's by 10%, Ga's by 9% and Zn's by 4%. No value here is corrected for that. In five defects' cells with the usual potentials, a cutoff of 600 eV or four k-points moved an element's in r²SCAN by under 1% on average. No larger cell was tried, and no second code has repeated a film.", "lab_check": "Against seven measured couplings of Zn, Ga and O in crystalline oxides and hydroxides, r²SCAN's median miss was 20%, which misses our bar of 15%, LAK's 20% and HSE06's 18%. r²SCAN's were 20 to 26% too small at three Ga, 43% at the one Zn, and up to 17% too large at three O. With semicore potentials, which we tried afterwards, its median miss was 18%. We found none at In or H, or in a film.", "series": "Quadrupole couplings: oxygen vacancies in amorphous Ga–Zn oxide (Ga:Zn = 1:5)", "cell": {"name": "cell 6, site 72", "atoms_with_no_defect": "Ga12 Zn60 O78", "side_Å": 12.24, "film's_density_g/cm³": 5.27}, "charge": "+2", "metals_about_the_vacant_site_in_the_perfect_film": "GaZn3", "atoms_within_4_Å_of_the_defect_or_described_below,_by_their_numbers_in_this_cell,_xyz_in_Å": "the vacant site: 0.00 0.00 0.00; O 72: -1.29 0.86 -0.11; Zn 62: 0.09 1.60 1.19; Zn 28: 0.35 0.12 -2.42; O 132: 0.69 0.13 2.41; Zn 43: 2.50 -0.57 0.14; Ga 4: -2.55 -0.32 0.41; O 148: 1.83 -1.37 -1.48; Zn 71: -0.45 -1.33 2.66; O 138: -0.23 1.97 -2.33; Ga 8: -1.87 1.93 -1.53; O 143: -2.15 -1.48 1.75; O 118: 0.96 3.05 0.15; O 135: -0.84 -1.10 -3.22; O 129: 0.01 -3.10 1.73; O 121: 3.39 1.12 0.27; Zn 59: -1.02 -3.45 0.15; O 80: -1.28 2.73 2.11; O 122: -3.45 -0.99 -0.98; O 101: 2.95 -1.95 1.38", "nuclei": [{"nucleus": "¹⁷O of atom 148", "is": "the most changed O within 4 Å", "neighbours_(and_how_many_O_each_metal_has)": "Ga at 1.89 Å (4 O), Zn at 1.92 Å (3 O), Zn at 2.06 Å (4 O), Zn at 2.29 Å (4 O)", "from_the_defect_Å": 2.72, "in_the_perfect_film": "Ga at 1.85 Å (4 O), Zn at 1.95 Å (4 O), Zn at 1.98 Å (4 O), Zn at 2.29 Å (5 O)", "moved_from_there_Å": 0.18, "in_the_perfect_film_in_r²SCAN": {"C_Q_MHz": 3.31, "η": 0.28}, "C_Q_MHz": {"r²SCAN": 3.05, "LAK": 2.91, "HSE06": 3.1}, "η": {"r²SCAN": 0.61, "LAK": 0.65, "HSE06": 0.6}}, {"nucleus": "⁶⁷Zn of atom 43", "is": "the most changed metal within 4 Å", "neighbours": "O at 1.90, 1.92 and 1.92 Å; nearest metal Zn at 3.12 Å", "from_the_defect_Å": 2.57, "in_the_perfect_film": "O at 1.96, 1.98, 2.03 and 2.16 Å; nearest metal Zn at 2.92 Å", "moved_from_there_Å": 0.45, "in_the_perfect_film_in_r²SCAN": {"C_Q_MHz": 18.3, "η": 0.18}, "C_Q_MHz": {"r²SCAN": 48.9, "LAK": 50.0, "HSE06": 49.6}, "η": {"r²SCAN": 0.07, "LAK": 0.06, "HSE06": 0.08}}], "other_atoms_within_4_Å": {"columns": "the atom (and its neighbours), its distance from the defect in Å, C_Q in MHz in the perfect film in r²SCAN, the same here in r²SCAN, LAK and HSE06, and η here in r²SCAN", "rows": ["O 72 (Ga2Zn) 1.56 5.28 4.79 4.48 4.97 0.22", "Zn 62 (4 O) 1.99 14.0 -12.4 -12.7 -12.9 0.59", "Zn 28 (4 O, was 5 O) 2.44 15.9 28.7 29.3 29.4 0.80", "O 132 (GaZn2) 2.51 4.15 3.36 3.15 3.51 0.39", "Ga 4 (4 O) 2.61 17.5 25.4 25.5 26.5 0.22", "Zn 71 (4 O) 3.01 -26.5 -24.2 -24.4 -25.2 0.39", "O 138 (GaZn2) 3.06 3.90 2.78 2.67 2.88 0.62", "Ga 8 (4 O) 3.09 -12.0 -8.6 -8.6 -8.9 0.72", "O 143 (GaZn2) 3.14 4.14 -2.66 -2.56 -2.75 0.80", "O 118 (Zn4) 3.20 2.35 2.35 2.26 2.38 0.55", "O 135 (Zn3, was Zn4) 3.50 1.45 4.79 4.37 4.99 0.32", "O 129 (Zn4) 3.55 2.35 -2.46 -2.40 -2.47 0.47", "O 121 (GaZn3) 3.58 3.11 3.78 3.60 3.89 0.40", "Zn 59 (3 O, was 4 O) 3.60 33.6 48.4 49.4 49.0 0.24", "O 80 (GaZn2) 3.68 4.34 3.34 3.11 3.49 0.58", "O 122 (GaZn2) 3.72 -3.82 3.56 3.28 3.69 0.40", "O 101 (Zn4) 3.79 2.02 1.45 1.41 1.49 0.65"]}, "run_times": ["r²SCAN ground state, with core levels and field gradients, in VASP, 2 runs (149 to 150 atoms): 254 to 452 s each on 16 vCPUs (AMD EPYC).", "LAK ground state, with core levels and field gradients, in VASP (149 atoms): 382 s on 16 vCPUs (Intel Xeon).", "HSE06 ground state, with core levels and field gradients, in VASP (149 atoms): 2,787 s on 16 vCPUs (AMD EPYC)."]}